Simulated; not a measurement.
{"formula": "La2RuRhB2N2", "space_group": "P-4m2", "property": "relaxed structure and formation energy", "method": {"name": "r²SCAN", "program": "dft", "known_error": "On compounds other than oxides and halides in our tests, it missed measured formation enthalpies by 0.06 eV per atom and volumes by 1.6% on average. Its competing phases and elements may have used any of our builds. Put on one zero, their energies agreed within 0.13 meV per atom in nine of ten, but about one magnetic run in fifty ended in another state."}, "notes": ["A learned potential took the relaxation's first steps, and DFT finished it. No distortion of lower symmetry was looked for, except any that an order of spins or orbitals brings, so the crystal may be unstable against one.", "The hull is built from a list of measured and predicted phases of these elements, in the same method. Most of those were relaxed by a learned potential and then loosely by DFT, which in a few left the potential's cell as it was.", "In our tests the cohesive energies of 22 transition metals missed by 0.4 eV per atom on average, and a compound carries its elements' errors in proportion.", "The states at the Fermi level are averaged over about 0.1 eV.", "Our list of phases has no other structure of this formula, so none was compared."], "values": {"formation_energy_eV_per_atom": -1.127, "energy_above_hull_meV_per_atom": 15, "cohesive_energy_eV_per_atom": 6.32, "band_gap_eV": 0.0, "states_at_fermi_level_per_eV_per_atom": 0.29, "unenhanced_sommerfeld_coefficient_mJ_per_K2_per_mol_of_atoms": 0.69, "density_g_per_cm3": 7.86, "volume_Å3_per_atom": 14.04, "magnetic_order": "none", "dimensions_of_bonding": 3, "is_polar": false, "nearest_neighbours_Å": {"B–N": 1.47, "Rh–B": 2.24, "Ru–B": 2.24, "La–N": 2.51}, "neighbours": {"La": "5 N (1 at 2.51 and 4 at 2.72 Å), 5 B (4 at 3.03 and 1 at 3.64 Å), 2 Ru at 3.14 Å, 2 Rh at 3.14 Å and 8 La (4 at 3.79 and 4 at 3.84 Å) [1 more B at 3.98 Å]", "Ru": "4 B at 2.24 Å, 4 Rh at 2.71 Å and 4 La at 3.14 Å [RuB₄ tetrahedron, angles 105 to 118°]", "Rh": "4 B at 2.24 Å, 4 Ru at 2.71 Å and 4 La at 3.14 Å [RhB₄ tetrahedron, angles 105 to 118°]", "B": "1 N at 1.47 Å, 2 Ru at 2.24 Å and 2 Rh at 2.24 Å", "N": "1 B at 1.47 Å and 5 La (1 at 2.51 and 4 at 2.72 Å)"}, "shortest_distances_of_other_pairs_Å": {"Ru–Ru": 3.84, "Rh–Rh": 3.84}, "lowest_mixture_of_other_formulas": [{"formula": "LaRhBN", "space_group": "P4/nmm", "share_of_atoms": 0.333, "formation_energy_eV_per_atom": -1.248, "structure_is_from": "OQMD"}, {"formula": "La3B2N5", "space_group": "P2_1/c", "share_of_atoms": 0.208, "formation_energy_eV_per_atom": -1.582, "structure_is_from": "the Materials Project"}, {"formula": "LaRu2B2", "space_group": "Fddd", "share_of_atoms": 0.208, "formation_energy_eV_per_atom": -0.593, "structure_is_by_analogy": true}, {"formula": "La3Rh2B2N3", "space_group": "I4/mmm", "share_of_atoms": 0.208, "formation_energy_eV_per_atom": -1.31, "structure_is_from": "OQMD"}, {"formula": "Ru", "share_of_atoms": 0.042}], "energy_above_that_mixture_meV_per_atom": 15}, "structure": {"cell": {"a": 3.839, "c": 7.623}, "sites": [["La", "2g", 0, 0.5, 0.3266], ["Ru", "1a", 0, 0, 0], ["Rh", "1b", 0.5, 0.5, 0], ["B", "2g", 0, 0.5, 0.8493], ["N", "2g", 0, 0.5, 0.6564]], "relaxed_in": "r²SCAN", "before_relaxation": {"source": "a calculated one from the Open Quantum Materials Database", "space_group": "P-4m2", "cell": {"a": 3.84, "c": 7.644}, "sites": [["La", "2g", 0, 0.5, 0.3278], ["Ru", "1a", 0, 0, 0], ["Rh", "1b", 0.5, 0.5, 0], ["B", "2g", 0, 0.5, 0.8468], ["N", "2g", 0, 0.5, 0.6544]]}}, "notes_on_the_results": {"notes": ["Through its 5 N, La shares edges with 8 La, and corners with 4 La (La–N–La 175°). That count leaves out Ru, Rh and B.", "The formation energy is relative to double hcp La, hcp Ru, fcc Rh, α-rhombohedral B and N₂ molecules.", "No lower state came from starting with parallel or opposed spins. The first, coarse run had moments, which died in the relaxation."]}, "run_times": {"relaxation_and_ground_state": ["The learned potential PET-MAD, first guess at the structure, which DFT may not use (8 atoms): 11 s on 4 vCPUs (Intel Xeon).", "r²SCAN single point, 12 runs: from 10 s (8 atoms, 294 k-points, light settings) to 32 s (16 atoms, 196 k-points, spin-polarised, light settings) on 4 vCPUs (AMD EPYC), summing to 3.5 min.", "r²SCAN single point (16 atoms, 192 k-points, spin-polarised, light settings): 18 s on 16 vCPUs (AMD EPYC).", "r²SCAN relaxation, 2 runs (8 atoms, 384 k-points, spin-polarised, 5 steps): 13 to 14 s each on 16 vCPUs (AMD EPYC).", "r²SCAN single point with band energies (8 atoms, 384 k-points, bands at 175 k-points): 22 s on 4 vCPUs (AMD EPYC).", "Together these used 28 vCPU-minutes."]}}